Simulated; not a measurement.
{"material": "TiB₂ on BP(110)", "family": "semiconductors under one contact", "design": {"semiconductor": "BP", "face": "(110)", "contact": "TiB2"}, "name": "TiB₂ on BP(110)", "semiconductor": "BP", "semiconductor_face": "(110)", "contact": "TiB2", "contact_structure": "AlB₂ type", "contact_space_group": "P6/mmm", "spin": "none, so any magnetic order is left out", "terminating_element": null, "segregated_element": null, "method": "Periodic cells of alternating semiconductor and contact, each with two interfaces and its own orientation of the contact, which takes the strain. The learned potential PET-MAD chose each cell's endings and arrangement. Our DFT code then relaxed all but the semiconductor's middle in r²SCAN (PAW, 480 eV). A barrier joins r²SCAN's Fermi level to the bulk's HSE06 band edges through the electrostatic potential in that middle, with spin–orbit coupling in the valence edge. It and the interface energy are means of the cell's two interfaces. The interface energy is against the bulk semiconductor and the strained contact, whose strain energy is the learned potential's, at the chemical potentials given, which are in the middle of any range that is left free, and against the pure element for any added atoms. That with no reservoir has each cell at the potentials that favour it least, of those that the two crystals allow. A relaxation has settled once its forces are under 0.12 eV/Å and the next step promises under 0.03 eV, or once they are under 0.35 eV/Å and two steps have gained under 0.03 eV.", "check_against_measurements": {"summary": "The calculated electron barriers were compared with 84 published values, for cleanly laid metals and a few silicides on 16 semiconductors, and their difference between two semiconductors under one contact was 0.42 eV off (root mean square), or 0.38 eV without two partly finished cases. Diamond, SiC, GaN and ZnO were then set aside, as their barriers had been 0.6 to 1.2 eV off in separate checks of changing the contact, and on the other eleven it was 0.30 eV off, against 0.58 eV for predicting none, with barriers that were 0.16 eV too low on average, and nearly 0.4 eV on ZnS, ZnTe and CdTe. The difference between two contacts on one III–V crystal was worse than predicting none, and so was that between two nitrides or other such compounds on Si or Ge. On Ge, counting a later comparison, six of the seven contacts that were calculated under 0.35 eV measure 0.49 to 0.60. The ordered alloys, InAs, GaSb, AlSb, AlP, BP, BAs, BeTe, CdSe, the polar faces of CdS, compound contacts on any of these but Si and Ge, hole barriers, interface energies and the effect of changing the face are unchecked.", "properties": {"electron barrier": {"bar": "missed, with an error in a change of 0.42 eV, against a bar of 0.40 and 1.50 for predicting no change, once two partly finished cases are counted", "least_change_taken_as_resolved": "0.45 eV"}}, "failed": {"a barrier's change between two contacts on one III–V crystal": "an error in a change of 0.22 eV, against a bar of 0.40 and 0.17 for predicting no change", "a barrier's change between two nitrides or other such compounds on Si or Ge": "an error in a change of 0.36 eV, against a bar of 0.40 and 0.26 for predicting no change"}}, "notes": ["with one cell, the barrier is that of the arrangement found, and another search could give a different one", "every interface is clean and at 0 K; the search lets the outer 3 to 4 Å of each crystal mix, which for a reactive metal can take up most or all of the contact, as that may be only 11 Å thick", "the search is short and can miss the lowest arrangement, and the barriers have no image lowering or band bending", "the k-mesh is shifted to leave out the zone's centre, so states at a band's very edge aren't sampled; a negative barrier means that the Fermi level lies in the band, and its size is rough", "VASP supplied the band edges' small steps from the k-mesh to the true extrema, and the spin–orbit shift"], "electron_barrier_eV": 1.19, "hole_barrier_eV": 0.75, "hse06_band_gap_eV": 1.95, "interface_energy_J_per_m2": 3.23, "interface_energy_with_no_reservoir_J_per_m2": 3.96, "values_are": "means over the cells", "cells_without_a_result": 0, "barrier_standard_error_eV": 0.2, "barrier_standard_error_is": "from the difference between a cell's two interfaces", "chemical_potentials_against_the_elements_eV": {"B": -0.48, "P": -0.48, "Ti": -2.39}, "cells": [{"contact_face": "(10-10)", "contact_strains_percent": [-0.1, -0.5], "area_angstrom2": 58.1, "formula": "B102P53Ti30", "electron_barrier_eV": 1.19, "hole_barrier_eV": 0.75, "interface_energy_J_per_m2": 3.23, "rough_electron_barriers_at_the_semiconductors_upper_and_lower_faces_from_the_field_in_its_middle_eV": [1.39, 1.0], "k_mesh": [4, 4, 1], "largest_force_eV_per_angstrom": 0.08, "relaxation_settled": true, "thickest_mixed_layer_angstrom": 0.0, "contact_atoms": 80, "contact_atoms_over_3.6_angstrom_from_the_semiconductors": 47, "structure_from_the_learned_potential": {"lattice_angstrom": [[6.409, 0.0, 0.0], [0.0, 9.064, 0.0], [-1.751, -0.673, 33.833]], "species": ["B", "B", "B", "B", "B", "B", "B", "B", "B", "B", "B", "B", "Ti", "Ti", "Ti", "Ti", "Ti", "Ti", "B", "B", "P", "B", "P", "B", "P", "P", "P", "B", "B", "P", "B", "B", "P", "P", "B", "B", "P", "B", "P", "P", "B", "B", "B", "P", "P", "B", "P", "B", "P", "B", "P", "B", "P", "B", "P", "B", "P", "B", "P", "B", "P", "B", "P", "B", "P", "B", "P", "B", "P", "B", "P", "B", "P", "B", "P", "B", "P", "B", "P", "B", "P", "B", "P", "B", "P", "B", "P", "B", "P", "B", "P", "B", "P", "B", "P", "B", "P", "B", "P", "B", "P", "B", "P", "B", "P", "B", "P", "B", "P", "B", "B", "P", "P", "P", "P", "B", "B", "B", "P", "P", "B", "B", "P", "P", "B", "Ti", "Ti", "Ti", "Ti", "Ti", "Ti", "B", "B", "B", "B", "B", "B", "B", "B", "B", "B", "B", "B", "Ti", "Ti", "Ti", "Ti", "Ti", "Ti", "B", "B", "B", "B", "B", "B", "B", "B", "B", "B", "B", "B", "Ti", "Ti", "Ti", "Ti", "Ti", "Ti", "B", "B", "B", "B", "B", "B", "B", "B", "B", "B", "B", "B", "Ti", "Ti", "Ti", "Ti", "Ti", "Ti"], "cartesian_positions_angstrom": [[0.143, 6.462, -14.453], [0.138, 0.469, -14.455], [3.338, 0.472, -14.444], [3.346, 6.476, -14.438], [0.149, 3.459, -14.381], [3.348, 3.437, -14.372], [3.339, 8.021, -13.627], [0.14, 8.011, -13.582], [0.145, 4.958, -13.562], [0.141, 1.953, -13.55], [3.34, 1.943, -13.536], [3.356, 4.956, -13.519], [4.967, 6.494, -12.754], [1.711, 6.486, -12.735], [4.972, 0.431, -12.722], [1.697, 0.436, -12.71], [5.03, 3.396, -12.564], [1.71, 3.449, -12.498], [0.111, 8.016, -11.916], [3.466, 4.919, -11.866], [3.315, 7.876, -11.69], [0.054, 0.047, -10.572], [4.839, 5.498, -10.48], [6.409, 4.323, -10.474], [1.52, 5.561, -10.43], [4.885, 1.333, -10.444], [1.62, 1.341, -10.439], [3.248, 0.22, -10.376], [3.116, 4.43, -10.305], [6.408, 7.95, -8.926], [4.803, 6.811, -8.883], [1.581, 6.812, -8.859], [3.201, 7.952, -8.857], [0.019, 3.406, -8.777], [4.849, 2.286, -8.753], [1.604, 2.282, -8.742], [3.22, 3.363, -8.759], [6.407, 9.038, -7.246], [4.814, 5.692, -7.24], [1.608, 5.697, -7.226], [3.208, -0.015, -7.209], [0.01, 4.563, -7.208], [3.212, 4.556, -7.207], [4.815, 1.109, -7.202], [1.598, 1.103, -7.2], [4.81, 6.8, -5.614], [3.207, 3.403, -5.612], [4.811, 2.265, -5.61], [3.208, 7.927, -5.606], [1.606, 6.802, -5.607], [0.002, 3.408, -5.614], [1.601, 2.264, -5.61], [0.002, 7.927, -5.621], [0.0, 0.0, -4.006], [4.807, 5.665, -4.006], [0.0, 4.532, -4.006], [4.807, 1.133, -4.006], [3.205, 0.0, -4.006], [1.602, 5.665, -4.006], [3.205, 4.532, -4.006], [1.602, 1.133, -4.006], [1.602, 2.266, -2.403], [0.0, 7.931, -2.403], [1.602, 6.798, -2.403], [0.0, 3.399, -2.403], [4.807, 2.266, -2.403], [3.205, 7.931, -2.403], [4.807, 6.798, -2.403], [3.205, 3.399, -2.403], [3.205, 4.532, -0.801], [1.602, 1.133, -0.801], [3.205, 9.064, -0.801], [1.602, 5.665, -0.801], [6.409, 4.532, -0.801], [4.807, 1.133, -0.801], [6.409, 9.064, -0.801], [4.807, 5.665, -0.801], [4.807, 6.798, 0.801], [3.205, 3.399, 0.801], [4.807, 2.266, 0.801], [3.205, 7.931, 0.801], [1.602, 6.798, 0.801], [0.0, 3.399, 0.801], [1.602, 2.266, 0.801], [0.0, 7.931, 0.801], [0.0, 0.0, 2.403], [4.807, 5.665, 2.403], [0.0, 4.532, 2.403], [4.807, 1.133, 2.403], [3.205, 0.0, 2.403], [1.602, 5.665, 2.403], [3.205, 4.532, 2.403], [1.602, 1.133, 2.403], [1.602, 2.266, 4.006], [0.0, 7.931, 4.006], [1.602, 6.798, 4.006], [0.0, 3.399, 4.006], [4.807, 2.266, 4.006], [3.205, 7.931, 4.006], [4.807, 6.798, 4.006], [3.205, 3.399, 4.006], [3.18, 4.522, 5.607], [1.6, 1.126, 5.661], [3.22, 0.015, 5.621], [1.601, 5.719, 5.636], [0.021, 4.523, 5.606], [4.804, 1.152, 5.617], [-0.021, 0.016, 5.622], [4.805, 5.596, 5.532], [4.803, 6.712, 7.039], [4.802, 2.276, 7.211], [3.194, 3.376, 7.236], [0.001, 3.378, 7.235], [3.323, 7.967, 7.235], [6.281, 7.968, 7.236], [1.597, 2.237, 7.287], [1.598, 6.909, 7.3], [4.798, 8.585, 8.624], [4.801, 5.644, 8.664], [1.597, 5.622, 8.736], [3.194, 4.495, 8.792], [0.0, 4.495, 8.792], [4.799, 1.468, 9.082], [1.595, 1.377, 9.281], [4.8, 7.279, 9.801], [6.389, 8.869, 10.561], [3.21, 8.87, 10.562], [6.388, 2.815, 10.635], [3.213, 2.815, 10.635], [0.016, 5.771, 10.685], [3.173, 5.77, 10.686], [1.594, 7.339, 11.488], [4.799, 7.315, 11.5], [1.595, 1.296, 11.523], [4.8, 1.274, 11.546], [4.8, 4.299, 11.554], [1.595, 4.299, 11.566], [1.594, 8.835, 12.334], [4.799, 2.79, 12.366], [1.594, 2.793, 12.364], [4.798, 8.837, 12.358], [1.594, 5.822, 12.386], [4.799, 5.798, 12.393], [6.402, 1.284, 13.242], [3.196, 1.284, 13.243], [3.19, 7.329, 13.247], [-0.001, 7.329, 13.247], [3.197, 4.299, 13.272], [6.402, 4.3, 13.272], [4.799, 8.832, 14.138], [1.594, 8.838, 14.133], [4.799, 2.789, 14.152], [1.594, 2.789, 14.151], [4.799, 5.817, 14.152], [1.594, 5.819, 14.157], [4.799, 1.28, 15.01], [1.594, 1.282, 15.013], [4.799, 4.3, 15.021], [1.594, 4.3, 15.022], [4.798, 7.326, 15.012], [1.594, 7.328, 15.013], [3.197, 2.792, 15.895], [6.402, 2.792, 15.896], [3.197, 5.813, 15.893], [6.403, 5.813, 15.893], [3.196, 8.836, 15.881], [6.402, 8.836, 15.88], [4.799, 1.284, 16.766], [1.593, 1.284, 16.772], [4.8, 4.298, 16.773], [1.594, 4.296, 16.778], [4.798, 7.326, 16.761], [1.593, 7.325, 16.766], [4.802, 2.788, 17.648], [1.594, 2.788, 17.66], [4.8, 5.811, 17.632], [1.594, 5.807, 17.642], [4.798, 8.841, 17.624], [1.591, 8.841, 17.63], [3.203, 4.283, 18.532], [6.403, 4.284, 18.54], [3.196, 7.332, 18.513], [6.396, 7.332, 18.515], [3.196, 1.288, 18.536], [6.4, 1.289, 18.539]]}, "structure_relaxed_in_r2scan": {"lattice_angstrom": [[6.409, 0.0, 0.0], [0.0, 9.064, 0.0], [-1.691, -0.674, 33.818]], "species": ["B", "B", "B", "B", "B", "B", "B", "B", "B", "B", "B", "B", "Ti", "Ti", "Ti", "Ti", "Ti", "Ti", "B", "B", "P", "B", "P", "B", "P", "P", "P", "B", "B", "P", "B", "B", "P", "P", "B", "B", "P", "B", "P", "P", "B", "B", "B", "P", "P", "B", "P", "B", "P", "B", "P", "B", "P", "B", "P", "B", "P", "B", "P", "B", "P", "B", "P", "B", "P", "B", "P", "B", "P", "B", "P", "B", "P", "B", "P", "B", "P", "B", "P", "B", "P", "B", "P", "B", "P", "B", "P", "B", "P", "B", "P", "B", "P", "B", "P", "B", "P", "B", "P", "B", "P", "B", "P", "B", "P", "B", "P", "B", "P", "B", "B", "P", "P", "P", "P", "B", "B", "B", "P", "P", "B", "B", "P", "P", "B", "Ti", "Ti", "Ti", "Ti", "Ti", "Ti", "B", "B", "B", "B", "B", "B", "B", "B", "B", "B", "B", "B", "Ti", "Ti", "Ti", "Ti", "Ti", "Ti", "B", "B", "B", "B", "B", "B", "B", "B", "B", "B", "B", "B", "Ti", "Ti", "Ti", "Ti", "Ti", "Ti", "B", "B", "B", "B", "B", "B", "B", "B", "B", "B", "B", "B", "Ti", "Ti", "Ti", "Ti", "Ti", "Ti"], "cartesian_positions_angstrom": [[0.084, 6.485, -14.446], [0.08, 0.47, -14.449], [3.283, 0.479, -14.439], [3.288, 6.484, -14.435], [0.087, 3.474, -14.388], [3.288, 3.463, -14.376], [3.283, 8.03, -13.629], [0.08, 8.015, -13.574], [0.086, 4.973, -13.553], [0.083, 1.964, -13.557], [3.287, 1.959, -13.53], [3.292, 4.976, -13.52], [4.92, 6.504, -12.762], [1.651, 6.498, -12.749], [4.911, 0.439, -12.711], [1.644, 0.448, -12.705], [4.965, 3.395, -12.554], [1.629, 3.442, -12.524], [0.067, 8.003, -11.884], [3.373, 4.972, -11.843], [3.266, 7.893, -11.702], [0.043, 0.073, -10.571], [4.87, 5.509, -10.474], [6.416, 4.293, -10.478], [1.543, 5.529, -10.447], [4.874, 1.346, -10.435], [1.613, 1.356, -10.435], [3.24, 0.236, -10.385], [3.164, 4.404, -10.302], [6.419, 7.959, -8.932], [4.812, 6.807, -8.896], [1.6, 6.807, -8.882], [3.212, 7.964, -8.862], [0.018, 3.39, -8.773], [4.846, 2.275, -8.733], [1.606, 2.277, -8.731], [3.226, 3.351, -8.747], [6.416, 9.034, -7.243], [4.818, 5.691, -7.244], [1.612, 5.692, -7.238], [3.213, -0.019, -7.208], [0.011, 4.558, -7.215], [3.216, 4.554, -7.211], [4.821, 1.103, -7.195], [1.606, 1.102, -7.196], [4.812, 6.797, -5.617], [3.21, 3.405, -5.611], [4.814, 2.264, -5.608], [3.211, 7.923, -5.607], [1.609, 6.797, -5.614], [0.005, 3.41, -5.613], [1.604, 2.264, -5.608], [0.006, 7.923, -5.621], [0.0, 0.0, -4.006], [4.807, 5.665, -4.006], [0.0, 4.532, -4.006], [4.807, 1.133, -4.006], [3.205, 0.0, -4.006], [1.602, 5.665, -4.006], [3.205, 4.532, -4.006], [1.602, 1.133, -4.006], [1.602, 2.266, -2.403], [0.0, 7.931, -2.403], [1.602, 6.798, -2.403], [0.0, 3.399, -2.403], [4.807, 2.266, -2.403], [3.205, 7.931, -2.403], [4.807, 6.798, -2.403], [3.205, 3.399, -2.403], [3.205, 4.532, -0.801], [1.602, 1.133, -0.801], [3.205, 9.064, -0.801], [1.602, 5.665, -0.801], [6.409, 4.532, -0.801], [4.807, 1.133, -0.801], [6.409, 9.064, -0.801], [4.807, 5.665, -0.801], [4.807, 6.798, 0.801], [3.205, 3.399, 0.801], [4.807, 2.266, 0.801], [3.205, 7.931, 0.801], [1.602, 6.798, 0.801], [0.0, 3.399, 0.801], [1.602, 2.266, 0.801], [0.0, 7.931, 0.801], [0.0, 0.0, 2.403], [4.807, 5.665, 2.403], [0.0, 4.532, 2.403], [4.807, 1.133, 2.403], [3.205, 0.0, 2.403], [1.602, 5.665, 2.403], [3.205, 4.532, 2.403], [1.602, 1.133, 2.403], [1.602, 2.266, 4.006], [0.0, 7.931, 4.006], [1.602, 6.798, 4.006], [0.0, 3.399, 4.006], [4.807, 2.266, 4.006], [3.205, 7.931, 4.006], [4.807, 6.798, 4.006], [3.205, 3.399, 4.006], [3.181, 4.516, 5.616], [1.601, 1.13, 5.648], [3.22, 0.015, 5.616], [1.601, 5.722, 5.647], [0.022, 4.516, 5.616], [4.806, 1.151, 5.612], [-0.018, 0.015, 5.616], [4.806, 5.591, 5.536], [4.805, 6.708, 7.046], [4.805, 2.263, 7.219], [3.198, 3.369, 7.24], [0.002, 3.369, 7.24], [3.334, 7.973, 7.229], [6.276, 7.973, 7.23], [1.6, 2.222, 7.281], [1.6, 6.932, 7.317], [4.802, 8.607, 8.653], [4.803, 5.647, 8.656], [1.598, 5.613, 8.717], [3.198, 4.507, 8.785], [-0.001, 4.507, 8.785], [4.802, 1.494, 9.092], [1.598, 1.423, 9.22], [4.802, 7.296, 9.816], [6.413, 8.889, 10.572], [3.19, 8.888, 10.573], [6.4, 2.824, 10.634], [3.203, 2.825, 10.634], [0.025, 5.786, 10.68], [3.169, 5.786, 10.68], [1.597, 7.358, 11.494], [4.801, 7.326, 11.51], [1.596, 1.305, 11.553], [4.801, 1.279, 11.533], [4.802, 4.317, 11.546], [1.598, 4.314, 11.57], [1.596, 8.854, 12.349], [4.801, 2.799, 12.363], [1.597, 2.809, 12.38], [4.801, 8.844, 12.349], [1.597, 5.837, 12.39], [4.801, 5.822, 12.388], [6.408, 1.301, 13.242], [3.194, 1.301, 13.242], [3.19, 7.34, 13.247], [0.003, 7.339, 13.247], [3.196, 4.312, 13.276], [6.406, 4.312, 13.276], [4.801, 8.843, 14.127], [1.596, 8.852, 14.136], [4.801, 2.798, 14.145], [1.596, 2.801, 14.149], [4.801, 5.832, 14.145], [1.596, 5.83, 14.156], [4.801, 1.291, 15.005], [1.595, 1.295, 15.013], [4.801, 4.314, 15.011], [1.597, 4.313, 15.02], [4.8, 7.34, 15.005], [1.596, 7.342, 15.011], [3.199, 2.802, 15.891], [6.403, 2.802, 15.891], [3.198, 5.825, 15.889], [6.403, 5.825, 15.889], [3.196, 8.848, 15.884], [6.404, 8.847, 15.882], [4.802, 1.296, 16.761], [1.595, 1.297, 16.77], [4.801, 4.308, 16.766], [1.596, 4.308, 16.774], [4.8, 7.338, 16.752], [1.596, 7.338, 16.761], [4.803, 2.802, 17.644], [1.596, 2.803, 17.654], [4.801, 5.824, 17.624], [1.596, 5.822, 17.636], [4.8, 8.851, 17.622], [1.594, 8.848, 17.629], [3.21, 4.295, 18.523], [6.394, 4.299, 18.527], [3.204, 7.347, 18.5], [6.393, 7.346, 18.501], [3.198, 1.298, 18.527], [6.404, 1.301, 18.529]]}}], "notes_on_the_results": {"notes": ["the search could add or remove atoms at the chemical potentials given, as if from a reservoir, and the interface energy includes what that gained; had the two crystals been their only source, with pure elements left over, the same cells would give 3.96 J/m², or less if those elements reacted in turn"]}, "run_times": ["structure search with the learned potential PET-MAD, 2 runs (185 to 200 atoms): 1,042 to 1,393 s each on 16 vCPUs (AMD EPYC).", "r²SCAN relaxation in our DFT code (185 atoms): 129 s on 16 vCPUs (AMD EPYC).", "r²SCAN single point in our DFT code (185 atoms): 673 s on 16 vCPUs (Intel Xeon)."]}